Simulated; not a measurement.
{"formula": "La3GeS6", "space_group": "Cmc2_1", "property": "refractive index and optical absorption", "method": {"name": "r²SCAN+rVV10 by independent particles, moved to HSE06's gap, without excitons, local fields, phonons or spin–orbit coupling", "program": "dft", "known_error": "We have no test on magnets, and in our tests on 54 other crystals with direct gaps over 1.2 eV, it missed the refractive index measured below the gap by 3% on average."}, "notes": ["In a magnet one shift for all transitions is crude, and those within an ion's own shell, which colour many such crystals, are missing. r²SCAN+rVV10 misplaces the f levels of La, so the transitions from or to them are unreliable.", "The onsets share the error of HSE06's gap. We have no test on such magnets, and in our tests on 44 magnetic insulators of 3d metals HSE06 missed the measured gap by 0.7 eV on average.", "Coordinates of k are in the reciprocal axes of the conventional cell.", "The remaining notes are on the crystal's structure and ground state.", "r²SCAN+rVV10 can choose the wrong magnetic order, or give one to a crystal that really has none."], "caution": "Some of these results are doubtful; see the notes after them.", "structure": {"cell": {"a": 11.094, "b": 13.845, "c": 6.865}, "sites": [["La", "4a", 0, 0.1036, 0], ["La", "8b", 0.1861, 0.3989, 0.0681], ["Ge", "4a", 0, 0.3072, 0.6152], ["S", "4a", 0, 0.2814, 0.2546], ["S", "4a", 0, 0.4636, 0.7649], ["S", "8b", 0.1608, 0.0218, 0.2846], ["S", "8b", 0.1613, 0.2394, 0.7775]], "relaxed_in": "r²SCAN+rVV10", "starting_structure": "a calculated one from the Alexandria database"}, "values": {"refractive_index_at_long_wavelengths": 2.94, "electronic_permittivity": 8.65, "refractive_index_at_589_nm": 2.86, "refractive_index_at_589_nm_by_polarisation": {"along a": 2.76, "along b": 2.67, "along c": 3.12}, "birefringence_at_long_wavelengths": 0.336, "birefringence_at_589_nm": 0.447, "abbe_number": null, "onset_of_direct_absorption_at_1_per_μm_eV": 0.8, "onset_above_band_gap_eV": 0.21, "onset_of_direct_absorption_at_10_per_μm_eV": 0.8, "direct_absorption_at_589_nm_per_μm": 5.0, "efficiency_of_an_ideal_solar_cell_0.5_μm_thick_by_direct_absorption_percent": 9.5}, "ground_state": {"method": "r²SCAN+rVV10", "program": "dft", "energy_above_hull_meV_per_atom": 98, "magnetic_order": "antiferromagnetic"}, "notes_on_the_results": {"notes": ["Every transition is moved up by 0.39 eV, which makes the least direct gap 0.80 eV, as in HSE06. The band gap in HSE06 is 0.59 eV, and without phonons nothing is absorbed between the two.", "The transition across r²SCAN+rVV10's least direct gap, at the zone-boundary point k = (0.5, 0.5, 0.5), is weak: its Kane energy 2|p|²/m is 0.03 eV, as a mean over polarisations (0.00 along a, 0.00 along b and 0.07 along c). No transition at that point up to 3.0 eV higher has a mean Kane energy of 1 eV. But absorption is strong just above that gap, so the transition across the least direct gap doesn't describe the edge.", "Up to 8 eV, the mean ε₂, smoothed, has peaks of 3.2 at 2.6 eV, 7.9 at 5.9 eV and 8.6 at 7.1 eV.", "Light of 589 nm lies above the direct gap, so the index there is the real part of a complex one, which we haven't tested and which can change fast with the wavelength. The mean index rises by 0.2574 from 656 to 486 nm, for an Abbe number of 7.2, which doesn't count, since the crystal absorbs at or near those wavelengths.", "Sunlight (AM1.5G) offers 62.5 mA/cm² above the band gap of 0.59 eV, of which a film 500 nm thick on a mirror, with no reflection at its front, absorbs 33.4 by direct transitions. With only the radiative loss of a perfect absorber with that gap, a film's efficiency would be 9.5%.", "The remaining notes are on the crystal's structure and ground state.", "In r²SCAN+rVV10, a gap as narrow as this crystal's is often half the real one, or less."]}, "run_times": {"this_property": ["HSE06 single point with band energies, 4 runs (20 atoms, 3×3×3 k-mesh, spin-polarised): from 2.7 min (bands at 5 k-points) to 5.0 min (bands at 14 k-points) on 16 vCPUs (AMD EPYC), summing to 14 min.", "r²SCAN+rVV10 single point with independent-particle optics, 2 runs (20 atoms, 90 k-points, spin-polarised): 1.7 min (1 k-point for the optics, 98 empty bands) and 82 min (167 empty bands) on 16 vCPUs (AMD EPYC).", "Together these used 26 vCPU-hours."]}}